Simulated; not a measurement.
{"formula": "HfTi5Sn3", "space_group": "P6_3/mcm", "property": "Mössbauer parameters", "of": {"nucleus": "119Sn"}, "method": {"name": "r²SCAN", "program": "dft", "known_error": "In our tests its isomer shifts missed 27 measured ones by 0.12 mm/s on average, and its splittings were typically a quarter off, and too large for tin(II)."}, "notes": ["The parameters are for atoms at rest. Velocities are for the γ ray of 23.87 keV. The splitting has the sign of eQVzz, for the excited level's tabulated quadrupole moment Q of −132 mb (Stone, IAEA, INDC(NDS)-0833, 2021).", "The hyperfine field rests on the calculated magnetic order, leaves out its orbital and dipolar parts, and isn't given as a value. At Sb in Pd₂MnSb it was 15% too large (Phys. Rev. C 13, OSTI 7362589).", "The isomer shift is against CaSnO₃ or SnO₂, from the density at the nucleus by a straight line that is fitted to the measured shifts of 27 sites. How well it ranks similar crystals hasn't been tested.", "Spin–orbit coupling is left out, which can move the gradients at and beside Hf and Sn. In our tests it moved some heavy elements' by next to nothing, and Bi's in Bi₂Se₃ by over half.", "The gradients are those of the magnetic state, whose order, uneven filling of the orbitals or slight distortion can give a site a gradient or an asymmetry that the structure's symmetry forbids.", "Where the asymmetry is near 1, the signs and Vzz's axis say little.", "A range runs over a site's atoms, which the magnetic state makes differ.", "The remaining notes are on the crystal's structure and ground state.", "r²SCAN can give a metal moments that are too large, or that the real one lacks, and can choose the wrong order."], "caution": "The crystal's structure or ground state is in some doubt; see the notes after the results.", "structure": {"cell": {"a": 8.276, "c": 5.695}, "sites": [["Hf", "2b", 0, 0, 0], ["Ti", "4d", "1/3", "2/3", 0], ["Ti", "6g", 0.3337, 0, 0.25], ["Sn", "6g", 0.663, 0, 0.25]], "relaxed_in": "r²SCAN", "starting_structure": "a calculated one from the Alexandria database"}, "values": {"sites": {"Sn": {"isomer_shift_mm_per_s": 1.58, "quadrupole_splitting_mm_per_s": {"from": -0.37, "to": 0.33}, "Vzz_1e21_V_per_m2": {"from": -3.51, "to": 4.33}, "asymmetry": {"from": 0.5, "to": 0.86}, "Vzz_axis": "towards a neighbouring Ti", "contact_hyperfine_field_T": null}}}, "ground_state": {"method": "r²SCAN", "program": "dft", "energy_above_hull_meV_per_atom": 30, "magnetic_order": "antiferromagnetic"}, "notes_on_the_results": {"notes": ["At Sn the calculation gives a contact hyperfine field of size 0.0 to 3.0 T.", "By Löwdin's projections, Sn's valence shell holds 1.35 s and 3.29 p electrons, of which the p orbital along the axis of Vzz holds 1.06 electrons, and the two across it 1.12 each on average. These counts move charge from anions to cations, so they compare only between sites with like neighbours, and to about 0.03 electron. In our tests an imbalance of under 0.2 electron followed the gradient poorly. In a few test crystals an s electron was worth about +3.6 mm/s of shift, and a p electron −0.4.", "The remaining notes are on the crystal's structure and ground state.", "In its magnetic order, a distortion shifts atoms by up to 0.02 Å, which is averaged out in the structure that is given."]}, "run_times": {"this_property": ["r²SCAN single point with electric field gradients, 2 runs (36 atoms, spin-polarised): 3.8 min (100 k-points) and 4.8 min (245 k-points) on 16 vCPUs (Intel Xeon).", "r²SCAN single point (36 atoms, 180 k-points, spin-polarised): 6.7 min on 16 vCPUs (Intel Xeon).", "Together these used 4.1 vCPU-hours."]}}